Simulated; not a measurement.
{"formula": "CaCu5", "space_group": "P6/mmm", "property": "electron–phonon coupling and superconductivity", "method": {"name": "Harmonic phonons and their coupling to the electrons by linear response in r²SCAN, without spin–orbit coupling, and then the isotropic Eliashberg equations, with an assumed μ* of 0.13, the conventional value (arXiv:cond-mat/9604124), which we take at the phonons' root mean square energy", "program": "dft", "known_error": "In our tests on 39 superconductors it gave 0.3 to 5.5 times the measured transition temperature, and typically 1.3 times, on 20 its λ was typically 1.5 times the value inferred from experiment, and a few metals that hardly superconduct, or don't, got transitions of up to 12 K."}, "notes": ["The mesh of phonons stands for a supercell 12 Å wide. The electrons' smearing of 0.4 eV, with which the phonons were calculated, can hide a weak charge-density wave. For the sums over the Fermi surface, the phonons and their coupling were interpolated onto a much denser mesh.", "A transition temperature of zero means that none was found down to 0.1 K."], "caution": "Some of these results are doubtful; see the notes after them.", "values": {"electron_phonon_coupling_lambda": 0.21, "lambda_by_the_element_that_moves": {"Ca": 0.03, "Cu": 0.18}, "three_lowest_branches_share_of_lambda_percent": 28, "most_strongly_coupled_share_of_the_zone_that_gives_half_of_lambda_percent": 44, "superconducting_temperature_K": 0.0, "superconducting_temperature_at_other_mu_star_K": {"0.10": 0, "0.16": 0}, "superconducting_temperature_anisotropic_K": 0.0, "sommerfeld_coefficient_with_phonon_enhancement_mJ_per_K2_per_mol_of_formula_units": 6.3, "states_of_both_spins_at_fermi_level_per_eV_per_atom": 0.37, "plasma_energy_eV": 6.5, "root_mean_square_fermi_speed_1e6_m_per_s": 0.81, "coupling_weighted_logarithmic_mean_phonon_energy_meV": 15, "coupling_weighted_root_mean_square_phonon_energy_meV": 18, "lambda_times_mean_square_phonon_energy_meV2": 67, "phonon_energy_below_which_half_of_lambda_lies_meV": 14, "highest_phonon_energy_meV": 35}, "structure": {"cell": {"a": 5.06, "c": 3.989}, "sites": [["Ca", "1a", 0, 0, 0], ["Cu", "2c", "1/3", "2/3", 0], ["Cu", "3g", 0.5, 0, 0.5]], "relaxed_in": "r²SCAN", "starting_structure": "a calculated one from the Materials Project"}, "ground_state": {"method": "r²SCAN", "program": "dft", "energy_above_hull_meV_per_atom": 0, "magnetic_order": "none"}, "notes_on_the_results": {"notes": ["With an eighth of the points on the mesh for the Fermi surface, λ comes out within 1%. The full mesh's density of states is within 3% of the converged one. The phonons' own mesh wasn't refined. The phonons were calculated directly at none of the wavevectors that would double the primitive cell, so an instability there could be missed."]}, "run_times": {"this_property": ["r²SCAN single point, 2 runs (6 atoms): 5 s (150 k-points) and 10 s (1,300 k-points) on 4 vCPUs (AMD EPYC).", "r²SCAN relaxation (6 atoms, 640 k-points, 4 steps): 12 s on 4 vCPUs (AMD EPYC).", "r²SCAN DFPT electron–phonon coupling with its ground state, Boltzmann resistivity and Eliashberg equations (6 atoms, 9×9×9 k-mesh, 3×3×3 q-mesh, 20×20×20 fine k- and q-mesh): 67 min on 60 vCPUs (Intel Xeon).", "Together these used 67 vCPU-hours."]}}